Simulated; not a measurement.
{"step": "Ir(CH2CHCH2)(CO)2* → Ir(CO)2* + CH2CHCH2*", "face": "Ir(211)", "about": "Part of a network of reactions for the thermal atomic layer deposition of Ir on itself. The slab was cut from the crystal at rev-vdW-DF2's lattice (a = 3.859 Å), and is 8.5 Å thick, with its lowest 50% of atoms held. It has (111) terraces three atoms wide, between (100) steps. In rev-vdW-DF2's tests of this slab with Cl, CO and an adatom, a finer k-mesh than the energies' moved an energy of adsorption by up to 0.008 eV (0.4%), a wider cell (where the site was the same) by 0.009 eV (0.5%), and more held layers by 0.02 eV (1.2%), where the percentages are of those energies' mean size.", "method": "Plane-wave PAW DFT in our DFT code. rev-vdW-DF2 made the structures and vibrations, from starts that learned potentials proposed, and r²SCAN+rVV10, optB88-vdW and RPBE are single points on those structures. optB88-vdW is close kin to rev-vdW-DF2, so their agreement shows little, and RPBE has no dispersion, so it binds large fragments too weakly. A star marks what is adsorbed. Each fragment is alone in its cell on a clean face, where a film that grows is crowded and rough. Energies are electronic, with no zero-point energy unless they say so. The slab is Ir72, with its lowest 36 atoms held, in a cell of 1.09 nm² by 25 Å, with a dipole correction. Its k-mesh is 2×2 shifted for structures and 3×3 shifted for energies, which are extrapolated from a Gaussian smearing of 0.2 eV. Each energy had a search for lower electronic states. rev-vdW-DF2's also tested for a magnet, and the other methods have spin only where it found one. Wavenumbers are with the slab held still, so by the reduced mass the stretch of a bond to one of its atoms is too low, by up to about half where that atom is much the lighter. Reactants and products are each at their lowest found, and apart, from runs that aren't among those timed here. Atoms count as bonded within 1.22 times the sum of their covalent radii plus 0.1 Å, and hollows of different stacking aren't told apart.", "search": "The learned potential PET-MAD began 32 scans, and refined the lowest, which it also tried at 24 other places. Another learned potential climbed from 32 copies of the lowest tops. DFT tried 3 of the lowest paths, and a lower one may exist. Moves between sites and conformers are taken to be faster than the step. One calculator jumped between all these structures, which is the likely cause of any warning on its trajectory's energy.", "known_errors": ["Against 15 barriers of small molecules on Ru, Rh, Ir and NiAl, derived from measurements (three are those of functionals that match molecular beams, one of them RPBE), the mean absolute error was 0.41 eV (46% of the mean size) in rev-vdW-DF2, 0.50 (55%) in r²SCAN+rVV10, 0.35 (39%) in optB88-vdW and 0.16 (18%) in RPBE. On average rev-vdW-DF2 put the 7 from the gas 0.56 eV (77%) too low, the 5 splittings on the surface 0.29 eV (31%) too low and the 3 recombinations 0.28 eV (22%) too high. In rev-vdW-DF2, 29 differences between them of over 0.2 eV (0.87 on average) were 58% off, and 86% had the right sign. So rev-vdW-DF2 missed our pass mark (0.2 eV and 25%, with differences under 50% off and 85% right in sign). RPBE met it. Trends between faces are barely tested. No measured case had a halogen, a precursor or a large ligand, or was on Mo or a silicide.", "In all 26 whole reactions that were checked against tabulated enthalpies (of metal halides, carbonyls and RuO₄), all four methods put the way from the gaseous precursor to the film too far uphill, by a mean 1.6 to 1.9 eV a molecule (47% to 57% of the mean size). Their spread doesn't show this error, and how it's shared among the steps is unknown.", "A random 162 steps were searched again on PET-MAD alone, about three times as hard and from another seed. In rev-vdW-DF2 its top was over 0.1 eV lower (about 14% of a typical barrier) in 24, and that much higher in 11. Only 10 of the lower ones were converged saddles that lead to the products, and those were at most 0.5 eV lower.", "As a test of the program alone, VASP made r²SCAN+rVV10 single points on the same structures for 1099 steps of smaller fragments without spin. Its barriers differed from our DFT code's by a mean 0.004 eV (0.6% of their mean size), and by at most 0.03."], "outcome": "The top is a saddle that was converged on DFT's forces, with a negative curvature along its mode. DFT relaxations from its two sides gave the structures before and after it. Those could stop at 0.05 eV/Å, so either may be a shelf and no true minimum.", "top_above_the_reactants_eV": {"rev-vdW-DF2": 0.35, "r²SCAN+rVV10": 0.32, "optB88-vdW": 0.37, "RPBE": 0.33, "range": "0.05 eV, 15% of their mean size (0.05 eV without RPBE)"}, "reaction_energy_eV": {"rev-vdW-DF2": -0.71, "r²SCAN+rVV10": -0.78, "optB88-vdW": -0.71, "RPBE": -0.91, "range": "0.20 eV, 26% of their mean size (0.07 eV without RPBE)", "signs": "agree"}, "rates": {"about": "By transition-state theory, at kT/h over the highest in free energy of the top and the two sides, with no tunnelling, diffusion or count of equivalent paths. Where two fragments meet, a constant is per site, and is to be multiplied by both coverages. The adsorbate's atoms vibrate harmonically on a rigid slab, with imaginary modes and those under 50 cm⁻¹ raised to that, which understates the entropy of what is loosely bound.", "°C": [200, 300, 400], "forward": {"rev-vdW-DF2_zero_point_change_to_the_top_eV": -0.02, "rev-vdW-DF2_prefactor_over_the_top_at_300_°C_per_s": "1.2e+13", "log10_rate_constant_per_s": {"rev-vdW-DF2": [9.5, 10.2, 10.6], "r²SCAN+rVV10": [9.7, 10.4, 10.8], "optB88-vdW": [9.3, 10.0, 10.5], "RPBE": [9.6, 10.3, 10.7], "range": [0.4, 0.4, 0.3], "range_without_RPBE": [0.4, 0.4, 0.3]}}, "backward": {"rev-vdW-DF2_zero_point_change_to_the_top_eV": -0.03, "rev-vdW-DF2_prefactor_over_the_top_at_300_°C_per_s": "3.3e+12", "log10_rate_constant_per_s": {"rev-vdW-DF2": [1.5, 3.4, 4.8], "r²SCAN+rVV10": [1.0, 3.0, 4.5], "optB88-vdW": [1.3, 3.3, 4.7], "RPBE": [-0.4, 1.9, 3.5], "range": [1.9, 1.5, 1.3], "range_without_RPBE": [0.5, 0.4, 0.3]}}}, "in_rev-vdW-DF2": {"apart": {"Ir(CH2CHCH2)(CO)2*": "Ir to 5 Ir; C to 1 Ir (×3)", "Ir(CO)2*": "Ir to 5 Ir; C to 1 Ir", "CH2CHCH2*": "C to 1 Ir (×2); C to 2 Ir"}, "along_the_path": {"before": {"eV_against_the_top_on_the_structures_mesh": -0.33, "parting_Ir1–C7_Å": 2.14, "bonded": "Ir to 5 Ir; C to 1 Ir (×3)"}, "top": {"eV_against_the_top_on_the_structures_mesh": 0.0, "parting_Ir1–C7_Å": 2.33, "bonded": "Ir to 5 Ir; C to 1 Ir (×3)"}, "after": {"eV_against_the_top_on_the_structures_mesh": -0.75, "parting_Ir1–C7_Å": 3.6, "bonded": "Ir to 5 Ir; C to 1 Ir (×4)"}}, "at_the_top": {"bonds_to_the_slab_Å": {"Ir1–Ir(s)": [2.7, 2.72, 2.73, 2.77, 2.8], "C2–Ir(s)": [2.09], "C5–Ir(s)": [2.28], "C10–Ir(s)": [2.01]}, "own_bonds_Å": {"C2–C5": 1.47, "Ir1–C7": 2.33, "C5–C7": 1.47, "Ir1–C10": 2.05, "C10–O11": 1.19, "Ir1–C12": 1.87, "C12–O13": 1.16}, "bader_charge_e": -0.21, "bader_charges_e": {"Ir1": 0.33, "C2": -0.12, "C5": -0.1, "C7": -0.14, "C10": 0.8, "O11": -1.08, "C12": 0.93, "O13": -1.1}, "work_function_eV": {"clean": 5.53, "with_it": 5.24}, "d_band_centre_of_the_bonded_atoms_when_clean_eV": -2.07, "largest_move_of_a_slab_atom_Å": 0.15, "wavenumbers_cm-1": "161i 33 55 72 76 82 88 101 114 222 266 339 371 387 405 407 449 492 506 538 676 710 848 892 951 1003 1017 1137 1189 1325 1383 1405 1773 1958 2967 2976 3021 3042 3075", "structure_Å": "Ir1 0.00 0.00 0.93; C2 -4.19 1.19 2.03; H3 -5.11 1.09 2.62; H4 -3.71 2.16 2.17; C5 -3.29 0.03 2.09; H6 -3.73 -0.89 2.48; C7 -1.85 0.22 2.33; H8 -1.61 1.28 2.49; H9 -1.48 -0.45 3.10; C10 0.34 -1.84 1.77; O11 0.75 -2.23 2.81; C12 1.19 0.82 2.11; O13 1.86 1.27 2.94; Ir(s) -1.07 0.96 -1.38; Ir(s) 1.09 -0.80 -1.41; Ir(s) 1.39 1.77 -0.67; Ir(s) -0.39 -2.64 0.07; Ir(s) -2.48 -0.81 0.12; Ir(s) -4.68 0.86 0.03"}}, "run_times": ["a search for a fragment's poses with the learned potential PET-MAD (85 atoms): 1,068 s on 16 vCPUs (AMD EPYC).", "a search for a step's saddles with the learned potential PET-MAD (85 atoms): 903 s on 16 vCPUs (AMD EPYC).", "rev-vdW-DF2 search for a saddle and its ends in our DFT code, with the learned potential PET-MAD choosing the steps, 2 runs (85 atoms): 554 to 851 s each on 16 vCPUs (AMD EPYC).", "rev-vdW-DF2 relaxation of a slab in our DFT code (72 atoms): 37 s on 16 vCPUs (AMD EPYC).", "rev-vdW-DF2 single point on a slab in our DFT code, with a search for lower electronic states, 3 runs (72 to 85 atoms): 23 to 486 s each on 16 vCPUs (AMD EPYC).", "r²SCAN+rVV10 single point on a slab in our DFT code, with a search for lower electronic states, 2 runs (72 to 85 atoms): 120 to 900 s each on 16 vCPUs (AMD EPYC, Intel Xeon).", "optB88-vdW single point on a slab in our DFT code, with a search for lower electronic states, 2 runs (72 to 85 atoms): 48 to 159 s each on 16 vCPUs (AMD EPYC, Intel Xeon).", "RPBE single point on a slab in our DFT code, with a search for lower electronic states, 2 runs (72 to 85 atoms): 37 to 59 s each on 16 vCPUs (AMD EPYC).", "searches for saddles and their ends with a learned potential, and not DFT (85 atoms): 77 s on one shared H100.", "rev-vdW-DF2 force constants of an adsorbate by finite differences in our DFT code, 3 runs (85 atoms): 396 to 1,137 s each on 16 vCPUs (AMD EPYC, Intel Xeon)."]}